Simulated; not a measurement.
{"subject": "Diffusion of Y along the coincidence interface of Mo(110) with β-Si3N4(0001)", "series": ["Solutes and the host's own atoms diffusing along the coincidence interface of Mo(110) with β-Si3N4(0001), in which the moving element changes", "Diffusion of Y along interfaces of Mo (bcc), in which the liner or cap changes"], "method": "Plane-wave PAW r²SCAN, at a cutoff of 510 eV, with no spin–orbit coupling, zero-point energy, tunnelling or entropy. The periodic cell has 202 sites and one defect, 7.7 Å from its images. Its size is fixed, as are the atoms at its second interface, 13.0 Å away through the Mo and 12.1 Å on the other side. The perfect crystal's cell has 128 sites, and meshes that are about as dense. A learned potential proposed the defect's forms and the hops between them, some of several atoms at once, from 4.5 Å into the Mo, where heights are negative, to 1.0 Å beyond the interface. The guest wasn't tried on the sites of the Si3N4 or inside that, where it may lie lower. An optimiser of ours then relaxed on r²SCAN's forces the forms that might be lowest, and the forms and saddles of the lowest routes, aiming at 0.03 eV/Å, on 3 k-points and with a Gaussian smearing of 0.25 eV. Those runs had no spin. It passed by those of the host's hops that the potential, corrected by the case's DFT results, put about 0.3 eV or more under their route's top. For some lesser hop it found only a path that stays under the route's top, and no saddle. Hops in which atoms pass from site to site in a ring round the cell were left out. Each relaxed hop was traced from end to end, in steps that move no atom by more than about 1 Å, so a short one may have no points but its ends and its top. No frequencies were calculated. Each energy is a single point on 24 k-points, with a search for lower electronic states, extrapolated from a smearing of 0.15 eV. There the program solves a few k-points and interpolates to the rest, and the search's trials take a coarser mesh. The other methods are such single points on r²SCAN's deciding structures, on 24 k-points, scaled to their own volume of Mo: PBEsol (480 eV, lengths × 0.9932) and RPBE (480 eV, lengths × 1.008). Lengths, charges and moments are r²SCAN's. A route is a chain of hops that carries Y on without end, at least partly along the named direction, and its migration barrier is its highest point over that defect's lowest form. A guest and its vacancy or extra atom travel together, within about half the cell's width, so routes on which they part are left out. Each activation energy counts from the lowest state in its own cell, so where the interface binds the mover it can have a higher one than the crystal and still carry more. An activation energy adds the cost of forming that defect from the lowest state of Y in the same cell, with the host's atoms taken from or given to the perfect crystal.", "known_errors": "In random cases without a gap, a second search, twice as hard and on another potential, changed the easiest direction's value by 0.03 eV on average (2% of the mean value), and by over 0.1 eV in 4 of 32, and the other direction's by 0.02 eV on average (1% of the mean value), and by over 0.1 eV in 3 of 32. In tests, mostly of metals' grain boundaries, a new search in a cell of about twice the area changed the easiest direction's value by 0.15 eV on average (8% of the mean value), and by over 0.1 eV in 7 of 12, and the other direction's by 0.13 eV on average (6% of the mean value), and by over 0.1 eV in 3 of 11. One ordered boundary or interface at 0 K isn't a real one, which is more disordered and has many routes.", "lab_check": "This sort missed its lab check, of activation energies along wires' interfaces. Differences between liners or caps were off by 0.39 eV, or 128% of their measured size. Real liners and caps are often amorphous, and ours are crystals.", "clean_interface": {"method": "r²SCAN", "surface_cells_of_wire_and_partner": [15, 2], "angle_between_their_shortest_lattice_vectors_deg": 19.5, "wire_strain_percent": 0, "partner_principal_strains_percent": [3.6, 1.5], "wire_thickness_A": 13.0, "partner_thickness_A": 12.1, "wire_atoms_in_a_full_layer": 15, "wire_atoms_added_at_the_interface": 0, "wires_outer_layers": [{"atoms": 15, "spacing_from_the_partners_first_layer_A": 1.93}], "pairs_across_the_interface": {"Mo-N": {"shortest_A": 2.11, "within_2.7_A": {"pairs_per_nm2": 15.2, "mean_A": 2.3}}, "Mo-Si": {"shortest_A": 2.39, "within_3.18_A": {"pairs_per_nm2": 18.0, "mean_A": 2.68}}}, "work_of_parting_one_layer_within_the_wire_J_m2": 5.85, "found_by": "learned potentials' searches over translations and the number of the wire's atoms, with the lowest forms relaxed in r²SCAN. The orientation and termination were chosen, and the interface was kept sharp."}, "doubts": ["Some of these results are doubtful; see the notes after them."], "in_the_perfect_crystal": [{"defect": "Y on a site", "searched": {"PET-MAD": {"starts": 5, "forms": 1}, "r²SCAN": {"forms": 1}}, "forms": [{"form": "A", "Y": {"neighbours_A": {"Mo": [2.81, 2.81, 2.81, 2.81, 2.81, 2.81, 2.81, 2.81, 3.18, 3.19, 3.19, 3.19, 3.19, 3.19]}, "next_atom_beyond_those_A": 4.47, "Voronoi_volume_A3": 16.9, "from_the_nearest_Mo_site_A": 0.0, "Bader_charge_e": 1.23}, "over_the_lowest_form_eV": {"r²SCAN": 0.0}}], "lowest_form_over_the_lowest_state_of_Y_here_eV": {"r²SCAN": 0.0, "PBEsol": 0.0, "RPBE": 0.0}}, {"defect": "Y in place of Mo, with one Mo vacancy", "searched": {"PET-MAD": {"starts": 25, "forms": 6, "paths": 13}, "r²SCAN": {"forms": 2, "paths": 2}}, "forms": [{"form": "A", "Y": {"neighbours_A": {"Mo": [2.77, 2.77, 2.77, 2.96, 2.96, 2.96, 3.02, 3.02, 3.02, 3.17, 3.4, 3.4, 3.4]}, "next_atom_beyond_those_A": 4.04, "Voronoi_volume_A3": 19.9, "from_the_nearest_Mo_site_A": 0.46, "Bader_charge_e": 1.33}, "emptiest_Mo_site_before_it_was_emptied": {"neighbours_A": {"Mo": [2.73, 2.73, 2.73, 2.73, 2.73, 2.73, 2.73, 2.73, 3.15, 3.15, 3.15, 3.15, 3.15, 3.15]}, "next_atom_beyond_those_A": 4.46, "Voronoi_volume_A3": 15.6}, "nearest_atom_to_that_site_now_A": 2.27, "Y_to_that_A": 2.27, "over_the_lowest_form_eV": {"r²SCAN": 0.0}}, {"form": "B", "Y": {"neighbours_A": {"Mo": [2.81, 2.81, 2.81, 2.81, 2.81, 2.82, 2.83, 2.83, 3.17, 3.17, 3.18, 3.18, 3.2, 3.2]}, "next_atom_beyond_those_A": 4.45, "Voronoi_volume_A3": 16.9, "from_the_nearest_Mo_site_A": 0.02, "Bader_charge_e": 1.24}, "emptiest_Mo_site_before_it_was_emptied": {"neighbours_A": {"Mo": [2.73, 2.73, 2.73, 2.73, 2.73, 2.73, 2.73, 2.73, 3.15, 3.15, 3.15, 3.15, 3.15, 3.15]}, "next_atom_beyond_those_A": 4.46, "Voronoi_volume_A3": 15.6}, "nearest_atom_to_that_site_now_A": 2.66, "Y_to_that_A": 4.43, "over_the_lowest_form_eV": {"r²SCAN": 0.68}}], "lowest_form_over_the_lowest_state_of_Y_here_eV": {"r²SCAN": 2.39, "PBEsol": 2.39, "RPBE": 2.14}, "main_hops": [{"hop": 1, "between_forms": ["A", "A"], "atoms_that_move_A": [["Y", 1.81]], "Y_at_the_top": {"neighbours_A": {"Mo": [2.79, 2.79, 2.79, 2.79, 2.79, 2.79]}, "next_atom_beyond_those_A": 3.4, "Voronoi_volume_A3": 21.0, "Bader_charge_e": 1.33}, "top_over_its_two_ends_eV": {"r²SCAN": [0.29, 0.29]}, "top_over_the_lowest_form_eV": {"r²SCAN": 0.29}}, {"hop": 2, "between_forms": ["A", "B"], "atoms_that_move_A": [["Mo", 2.63]], "Mo_at_the_top": {"neighbours_A": {"Mo": [2.6, 2.7, 2.7, 2.72, 2.72, 2.81, 3.12, 3.13], "Y": [3.1]}, "next_atom_beyond_those_A": 3.62, "Voronoi_volume_A3": 19.3, "Bader_charge_e": 0.01}, "top_over_its_two_ends_eV": {"r²SCAN": [1.74, 1.06]}, "top_over_the_lowest_form_eV": {"r²SCAN": 1.74}}], "lowest_route_in_any_direction": {"hops_in_a_repeat": 7, "repeat_A": 2.74, "highest_hop": 2, "migration_barrier_eV": {"r²SCAN": 1.74, "PBEsol": 1.61, "RPBE": 1.56}}}, {"defect": "Y as an interstitial, or on a site beside an interstitial Mo atom", "not_calculated": "The learned potential put this defect's forms, and any routes that it found, over 1 eV above another's."}], "at_the_interface": [{"defect": "Y on a site", "searched": {"PET-MAD": {"starts": 46, "forms": 30}, "r²SCAN": {"forms": 2}}, "forms": [{"form": "A", "Y": {"height_A": -0.31, "neighbours_A": {"N": [2.43, 2.72, 2.92], "Mo": [2.88, 2.91, 2.94, 3.02], "Si": [3.0, 3.15, 3.21]}, "next_atom_beyond_those_A": 3.23, "Voronoi_volume_A3": 18.4, "from_the_nearest_Mo_site_A": 0.66, "Bader_charge_e": 1.61}, "over_the_lowest_form_eV": {"r²SCAN": 0.0}}], "lowest_form_over_the_lowest_state_of_Y_here_eV": {"r²SCAN": 0.0, "PBEsol": 0.0, "RPBE": 0.0}}, {"defect": "Y in place of Mo, with one Mo vacancy", "searched": {"PET-MAD": {"starts": 330, "forms": 317, "paths": 326}, "r²SCAN": {"forms": 33, "paths": 17, "further_tops_looked_at": 8}}, "forms": [{"form": "A", "Y": {"height_A": -0.3, "neighbours_A": {"N": [2.54, 2.65, 2.74], "Mo": [2.95, 2.99, 3.13, 3.14, 3.19], "Si": [3.01, 3.03]}, "next_atom_beyond_those_A": 3.33, "Voronoi_volume_A3": 19.6, "from_the_nearest_Mo_site_A": 0.78, "Bader_charge_e": 1.7}, "emptiest_Mo_site_before_it_was_emptied": {"height_A": -1.04, "neighbours_A": {"N": [2.29], "Mo": [2.62, 2.62, 2.7, 2.71, 2.8, 2.94, 2.98, 3.04], "Si": [2.67, 2.74]}, "next_atom_beyond_those_A": 3.2, "Voronoi_volume_A3": 15.0}, "nearest_atom_to_that_site_now_A": 2.23, "Y_to_that_A": 2.31, "over_the_lowest_form_eV": {"r²SCAN": 0.0}}, {"form": "B", "Y": {"height_A": 1.05, "neighbours_A": {"N": [2.27, 2.51, 2.57, 2.78, 2.87, 2.92], "Si": [2.87, 2.99]}, "next_atom_beyond_those_A": 3.01, "Voronoi_volume_A3": 18.2, "from_the_nearest_Mo_site_A": 2.25, "Bader_charge_e": 1.84}, "emptiest_Mo_site_before_it_was_emptied": {"height_A": -1.04, "neighbours_A": {"N": [2.29], "Mo": [2.62, 2.62, 2.7, 2.71, 2.8, 2.94, 2.98, 3.04], "Si": [2.67, 2.74]}, "next_atom_beyond_those_A": 3.2, "Voronoi_volume_A3": 15.0}, "nearest_atom_to_that_site_now_A": 2.27, "Y_to_that_A": 3.64, "over_the_lowest_form_eV": {"r²SCAN": 2.31}}, {"form": "C", "Y": {"height_A": -0.82, "neighbours_A": {"N": [2.16]}, "next_atom_beyond_those_A": 2.62, "Voronoi_volume_A3": 19.6, "from_the_nearest_Mo_site_A": 0.47, "Bader_charge_e": 1.53}, "emptiest_Mo_site_before_it_was_emptied": {"height_A": -0.91, "neighbours_A": {"N": [2.32], "Mo": [2.66, 2.7, 2.71, 2.71, 2.72, 2.83, 3.06], "Si": [2.79]}, "next_atom_beyond_those_A": 3.14, "Voronoi_volume_A3": 15.6}, "nearest_atom_to_that_site_now_A": 2.34, "Y_to_that_A": 2.34, "over_the_lowest_form_eV": {"r²SCAN": 2.89}}, {"form": "D", "Y": {"height_A": -0.7, "neighbours_A": {"N": [2.28], "Si": [2.63], "Mo": [2.7, 2.72, 2.86, 2.91, 3.03, 3.06]}, "next_atom_beyond_those_A": 3.13, "Voronoi_volume_A3": 18.3, "from_the_nearest_Mo_site_A": 0.45, "Bader_charge_e": 1.4}, "emptiest_Mo_site_before_it_was_emptied": {"height_A": -1.13, "neighbours_A": {"N": [2.26], "Mo": [2.58, 2.64, 2.7, 2.71, 2.83, 2.86, 3.01], "Si": [2.76, 2.77, 2.87]}, "next_atom_beyond_those_A": 3.08, "Voronoi_volume_A3": 14.6}, "nearest_atom_to_that_site_now_A": 2.26, "Y_to_that_A": 3.46, "over_the_lowest_form_eV": {"r²SCAN": 3.03}}, {"form": "E", "Y": {"height_A": -0.58, "neighbours_A": {"Si": [2.6, 3.12], "Mo": [2.64, 2.89, 2.89, 2.94], "N": [2.68, 2.69]}, "next_atom_beyond_those_A": 3.3, "Voronoi_volume_A3": 19.2, "from_the_nearest_Mo_site_A": 0.83, "Bader_charge_e": 1.41}, "emptiest_Mo_site_before_it_was_emptied": {"height_A": -1.04, "neighbours_A": {"N": [2.29], "Mo": [2.62, 2.62, 2.7, 2.71, 2.8, 2.94, 2.98, 3.04], "Si": [2.67, 2.74]}, "next_atom_beyond_those_A": 3.2, "Voronoi_volume_A3": 15.0}, "nearest_atom_to_that_site_now_A": 2.1, "Y_to_that_A": 2.43, "over_the_lowest_form_eV": {"r²SCAN": 3.05}}], "main_hops": [{"hop": 1, "between_forms": ["B", "E"], "atoms_that_move_A": [["Mo", 3.18], ["Y", 2.27]], "Y_at_the_top": {"height_A": 0.51, "neighbours_A": {"N": [2.37, 2.51, 2.7], "Si": [2.57, 2.8], "Mo": [2.59, 2.99]}, "next_atom_beyond_those_A": 3.05, "Voronoi_volume_A3": 19.2, "Bader_charge_e": 1.65}, "top_over_its_two_ends_eV": {"r²SCAN": [1.71, 0.97]}, "top_over_the_lowest_form_eV": {"r²SCAN": 4.02}}, {"hop": 2, "between_forms": ["C", "D"], "atoms_that_move_A": [["Mo", 2.83]], "Mo_at_the_top": {"height_A": -1.03, "neighbours_A": {"N": [2.35, 2.84], "Si": [2.53, 2.78], "Mo": [2.59, 2.64, 2.69], "Y": [2.85]}, "next_atom_beyond_those_A": 3.19, "Voronoi_volume_A3": 18.0, "Bader_charge_e": 0.25}, "top_over_its_two_ends_eV": {"r²SCAN": [1.74, 1.6]}, "top_over_the_lowest_form_eV": {"r²SCAN": 4.63}}], "lowest_route_along_[-111]": {"hops_in_a_repeat": 26, "repeat_A": {"[-111]": 13.64, "[1-12]": 7.72}, "highest_hop": 2, "migration_barrier_eV": {"r²SCAN": 4.63, "PBEsol": 4.52, "RPBE": 4.29}}, "lowest_route_along_[1-12]": {"hops_in_a_repeat": 26, "repeat_A": {"[-111]": 13.64, "[1-12]": 7.72}, "highest_hop": 2, "migration_barrier_eV": {"r²SCAN": 4.63, "PBEsol": 4.52, "RPBE": 4.29}}}, {"defect": "Y as an interstitial, or on a site beside an interstitial Mo atom", "searched": {"PET-MAD": {"starts": 313, "forms": 145, "paths": 632}, "r²SCAN": {"forms": 46, "paths": 32, "further_tops_looked_at": 19}}, "forms": [{"form": "A", "Y": {"height_A": -0.33, "neighbours_A": {"N": [2.35, 2.56, 2.69], "Mo": [2.81, 2.95, 2.97, 2.99], "Si": [2.97]}, "next_atom_beyond_those_A": 3.16, "Voronoi_volume_A3": 17.6, "from_the_nearest_Mo_site_A": 0.49, "Bader_charge_e": 1.61}, "Mo_atom_farthest_off_a_site": {"height_A": 0.85, "neighbours_A": {"N": [2.16, 2.24, 2.33], "Mo": [2.47, 2.47], "Si": [2.69]}, "next_atom_beyond_those_A": 2.76, "Voronoi_volume_A3": 14.0, "from_the_nearest_Mo_site_A": 2.36}, "Y_to_that_A": 4.29, "host_atoms_well_off_their_sites": 1, "over_the_lowest_form_eV": {"r²SCAN": 0.0}}, {"form": "B", "Y": {"height_A": -0.95, "neighbours_A": {"N": [2.21]}, "next_atom_beyond_those_A": 2.73, "Voronoi_volume_A3": 16.5, "from_the_nearest_Mo_site_A": 0.14, "Bader_charge_e": 1.39, "moment_muB": 0.01}, "Mo_atom_farthest_off_a_site": {"height_A": 1.1, "neighbours_A": {"N": [2.19, 2.19, 2.3]}, "next_atom_beyond_those_A": 2.55, "Voronoi_volume_A3": 13.9, "from_the_nearest_Mo_site_A": 2.51}, "Y_to_that_A": 3.04, "host_atoms_well_off_their_sites": 1, "over_the_lowest_form_eV": {"r²SCAN": 3.33}}, {"form": "C", "Y": {"height_A": -1.0, "neighbours_A": {"N": [2.41], "Mo": [2.52, 2.71, 2.82, 2.84, 2.86, 2.88, 2.89, 3.08], "Si": [2.81]}, "next_atom_beyond_those_A": 3.18, "Voronoi_volume_A3": 16.0, "from_the_nearest_Mo_site_A": 0.17, "Bader_charge_e": 1.19, "moment_muB": 0.07}, "Mo_atom_farthest_off_a_site": {"height_A": 0.88, "neighbours_A": {"N": [2.19, 2.23, 2.25], "Si": [2.43, 2.75], "Mo": [2.47], "Y": [2.52]}, "next_atom_beyond_those_A": 2.89, "Voronoi_volume_A3": 14.7, "from_the_nearest_Mo_site_A": 2.41}, "Y_to_that_A": 2.52, "host_atoms_well_off_their_sites": 1, "over_the_lowest_form_eV": {"r²SCAN": 3.72}}, {"form": "D", "Y": {"height_A": -0.84, "neighbours_A": {"N": [2.27]}, "next_atom_beyond_those_A": 2.74, "Voronoi_volume_A3": 17.4, "from_the_nearest_Mo_site_A": 0.36, "Bader_charge_e": 1.42}, "Mo_atom_farthest_off_a_site": {"height_A": 0.11, "neighbours_A": {"N": [2.1, 2.32], "Mo": [2.28, 2.35]}, "next_atom_beyond_those_A": 2.62, "Voronoi_volume_A3": 13.8, "from_the_nearest_Mo_site_A": 1.79}, "Y_to_that_A": 3.15, "host_atoms_well_off_their_sites": 1, "over_the_lowest_form_eV": {"r²SCAN": 4.25}}, {"form": "E", "Y": {"height_A": -0.83, "neighbours_A": {"N": [2.27], "Si": [2.65, 2.96], "Mo": [2.76, 2.88, 3.01, 3.07]}, "next_atom_beyond_those_A": 3.12, "Voronoi_volume_A3": 18.9, "from_the_nearest_Mo_site_A": 0.61, "Bader_charge_e": 1.52}, "Mo_atom_farthest_off_a_site": {"height_A": 0.65, "neighbours_A": {"N": [2.15, 2.19, 2.35], "Mo": [2.51], "Si": [2.52, 2.71]}, "next_atom_beyond_those_A": 2.75, "Voronoi_volume_A3": 15.4, "from_the_nearest_Mo_site_A": 2.07}, "Y_to_that_A": 3.37, "host_atoms_well_off_their_sites": 2, "over_the_lowest_form_eV": {"r²SCAN": 5.52}}, {"form": "F", "Y": {"height_A": -0.82, "neighbours_A": {"N": [2.31], "Mo": [2.77, 2.92, 2.95, 3.03, 3.12], "Si": [2.83, 3.08]}, "next_atom_beyond_those_A": 3.23, "Voronoi_volume_A3": 19.3, "from_the_nearest_Mo_site_A": 0.81, "Bader_charge_e": 1.53}, "Mo_atom_farthest_off_a_site": {"height_A": 0.58, "neighbours_A": {"N": [2.04, 2.24, 2.37], "Mo": [2.52], "Si": [2.58]}, "next_atom_beyond_those_A": 2.7, "Voronoi_volume_A3": 15.8, "from_the_nearest_Mo_site_A": 2.03}, "Y_to_that_A": 3.26, "host_atoms_well_off_their_sites": 4, "over_the_lowest_form_eV": {"r²SCAN": 5.87}}, {"form": "G", "Y": {"height_A": 0.59, "neighbours_A": {"N": [2.22, 2.35, 2.54, 2.6], "Mo": [2.41], "Si": [2.59, 2.68, 2.76]}, "next_atom_beyond_those_A": 2.96, "Voronoi_volume_A3": 15.4, "from_the_nearest_Mo_site_A": 1.61, "Bader_charge_e": 1.58}, "Mo_atom_farthest_off_a_site": {"height_A": 0.93, "neighbours_A": {"N": [2.21, 2.21, 2.28, 2.66], "Mo": [2.43, 2.69], "Si": [2.62]}, "next_atom_beyond_those_A": 2.78, "Voronoi_volume_A3": 13.9, "from_the_nearest_Mo_site_A": 2.38}, "Y_to_that_A": 4.35, "host_atoms_well_off_their_sites": 1, "over_the_lowest_form_eV": {"r²SCAN": 6.95}}], "main_hops": [{"hop": 1, "between_forms": ["F", "C"], "atoms_that_move_A": [["Mo", 2.12], ["Y", 2.01], ["Mo", 1.6], ["Mo", 1.0]], "Y_at_the_top": {"height_A": -0.75, "neighbours_A": {"N": [2.24]}, "next_atom_beyond_those_A": 2.81, "Voronoi_volume_A3": 19.9, "Bader_charge_e": 1.56}, "top_over_its_two_ends_eV": {"r²SCAN": [0.23, 2.38]}, "top_over_the_lowest_form_eV": {"r²SCAN": 6.1}}, {"hop": 2, "between_forms": ["E", "D"], "atoms_that_move_A": [["Mo", 2.0]], "Mo_at_the_top": {"height_A": -0.05, "neighbours_A": {"N": [2.12, 2.53], "Mo": [2.51, 2.6, 2.62], "Si": [2.54]}, "next_atom_beyond_those_A": 3.04, "Voronoi_volume_A3": 16.3, "Bader_charge_e": 0.51}, "top_over_its_two_ends_eV": {"r²SCAN": [1.0, 2.27]}, "top_over_the_lowest_form_eV": {"r²SCAN": 6.52}}, {"hop": 3, "between_forms": ["G", "B"], "atoms_that_move_A": [["Y", 2.66]], "Y_at_the_top": {"height_A": 0.29, "neighbours_A": {"N": [2.14, 2.46], "Mo": [2.35], "Si": [2.68]}, "next_atom_beyond_those_A": 2.84, "Voronoi_volume_A3": 17.7, "Bader_charge_e": 1.55}, "top_over_its_two_ends_eV": {"r²SCAN": [0.29, 3.9]}, "top_over_the_lowest_form_eV": {"r²SCAN": 7.24}}], "lowest_route_along_[-111]": {"hops_in_a_repeat": 19, "repeat_A": {"[-111]": 13.64, "[1-12]": 0.0}, "highest_hop": 3, "migration_barrier_eV": {"r²SCAN": 7.24, "PBEsol": 7.09, "RPBE": 6.79}}, "lowest_route_along_[1-12]": {"hops_in_a_repeat": 15, "repeat_A": {"[-111]": 0.0, "[1-12]": 7.72}, "highest_hop": 2, "migration_barrier_eV": {"r²SCAN": 6.52, "PBEsol": 6.44, "RPBE": 6.01}}}], "result": {"in the perfect crystal": {"carried_in_r²SCAN_by": "Y in place of Mo, with one Mo vacancy", "activation_energy_eV": {"r²SCAN": 4.13, "PBEsol": 3.99, "RPBE": 3.71}}, "along [-111]": {"carried_in_r²SCAN_by": "Y in place of Mo, with one Mo vacancy", "activation_energy_eV": {"r²SCAN": 5.04, "PBEsol": 5.01, "RPBE": 4.6}}, "along [1-12]": {"carried_in_r²SCAN_by": "Y in place of Mo, with one Mo vacancy", "activation_energy_eV": {"r²SCAN": 5.04, "PBEsol": 5.01, "RPBE": 4.6}}, "segregation_energy_eV_negative_if_bound": {"r²SCAN": -3.19, "PBEsol": -2.9, "RPBE": -2.87}, "easiest_top_over_the_lowest_state_in_the_perfect_crystal_eV": {"r²SCAN": 1.85, "PBEsol": 2.12, "RPBE": 1.72}, "easiest_direction_less_the_perfect_crystal_eV": {"r²SCAN": 0.91, "PBEsol": 1.02, "RPBE": 0.89}, "agreement": "The methods agree on the sign. In r²SCAN, PBEsol and RPBE the activation energy is higher along the interface. They span 0.13 eV, or 13% of the largest.", "with_the_segregation_energy_counted": {"about": "That difference plus the segregation energy is the change in the activation energy of the flux of Y, while it's dilute and in equilibrium with the perfect crystal. A strongly bound one soon fills its sites, and then gains less.", "easiest_direction_less_the_perfect_crystal_eV": {"r²SCAN": -2.28, "PBEsol": -1.88, "RPBE": -1.98}, "agreement": "The methods agree on the sign. In r²SCAN, PBEsol and RPBE that flux has a lower activation energy along the interface. They span 0.40 eV, or 18% of the largest."}, "log10_rates": {"about": "The common logarithm of (kT/h) exp(−E/kT), per second, with that activation energy as E. The prefactor is assumed, and entropies and correlation are left out, so it may be off by a few powers of ten.", "at_100_C": {"easiest direction": {"r²SCAN": -55.2, "PBEsol": -54.8, "RPBE": -49.2, "spread": 6.0}, "perfect crystal": {"r²SCAN": -42.9, "PBEsol": -41.0, "RPBE": -37.2, "spread": 5.7}}, "at_400_C": {"easiest direction": {"r²SCAN": -24.6, "PBEsol": -24.4, "RPBE": -21.3, "spread": 3.3}, "perfect crystal": {"r²SCAN": -17.8, "PBEsol": -16.7, "RPBE": -14.6, "spread": 3.2}}}}, "structures": {"of": "Y in place of Mo, with one Mo vacancy, at the interface, relaxed in r²SCAN", "cell_A": [[0.0, 7.7175, 0.0], [-13.6428, 0.0, 0.0], [-1.589, -1.1952, 25.0863]], "interface_at_z_A": 12.54, "symbols": "Si Si Si N N N N Si Si Si N N N N Si Si Si N N N N Si Si Si N N N N Mo Mo Mo Mo Mo Mo Mo Mo Mo Mo Mo Mo Mo Mo Mo Si Si Si N N N N Si Si Si N N N N Si Si Si N N N N Si Si Si N N N N Si Si Si N N N N Si Si Si N N N N Si Si Si N N N N Si Si Si N N N N Si Si Si N N N N Si Si Si N N N N Si Si Si N N N N Si Si Si N N N N Mo Mo Mo Mo Mo Mo Mo Mo Mo Mo Mo Mo Mo Mo Mo Mo Mo Mo Mo Mo Mo Mo Mo Mo Mo Mo Mo Mo Mo Mo Mo Mo Mo Mo Mo Mo Mo Mo Mo Mo Mo Mo Mo Mo Mo Mo Mo Mo Mo Mo Mo Mo Mo Mo Mo Mo Mo Mo Mo Mo Mo Mo Mo Mo Mo Mo Mo Mo Mo Mo Mo Mo Mo Y", "lowest_form_A": [[9.63, -4.1, 22.18], [-1.19, -5.26, 22.12], [12.06, -2.25, 22.22], [11.38, -3.87, 22.22], [2.11, -6.22, 22.03], [4.59, -2.75, 22.1], [0.18, -2.31, 22.12], [2.8, -7.81, 22.19], [5.65, -1.38, 22.23], [5.24, -6.07, 22.21], [4.56, -7.69, 22.33], [8.88, -2.52, 22.06], [11.42, -6.69, 22.07], [7.01, -6.26, 22.09], [4.11, -3.5, 23.59], [1.15, -2.23, 23.54], [1.59, -5.35, 23.43], [2.31, -3.69, 23.6], [11.53, -1.48, 23.74], [9.19, -5.05, 23.57], [-0.11, -5.2, 23.43], [10.86, -7.47, 23.51], [8.02, -6.38, 23.5], [8.47, -1.66, 23.51], [9.13, -7.75, 23.43], [4.64, -5.18, 23.58], [2.15, -8.51, 23.64], [6.74, -1.38, 23.62], [0.75, -1.39, 0.42], [13.55, -6.65, 0.54], [12.49, -4.07, 0.39], [3.42, -1.67, 0.67], [2.6, -6.6, 0.42], [1.51, -4.14, 0.4], [6.21, -1.46, 0.73], [5.22, -6.84, 0.3], [4.5, -4.03, 0.4], [8.9, -1.39, 0.49], [7.96, -6.63, 0.38], [7.21, -4.07, 0.36], [11.67, -1.36, 0.4], [10.69, -6.55, 0.6], [9.84, -3.82, 0.47], [9.64, -4.17, 13.49], [-0.53, -4.34, 13.49], [12.55, -1.6, 13.4], [11.41, -3.97, 13.28], [2.13, -6.28, 13.39], [4.55, -2.73, 13.54], [0.2, -2.72, 13.73], [2.76, -7.94, 13.59], [5.67, -1.38, 13.57], [5.17, -6.12, 13.58], [4.51, -7.75, 13.67], [9.02, -2.53, 13.49], [11.28, -7.04, 13.1], [6.91, -6.38, 13.43], [4.11, -3.64, 14.92], [1.25, -2.49, 15.08], [1.63, -5.48, 14.87], [2.35, -3.84, 14.8], [11.75, -1.3, 14.92], [9.11, -4.95, 14.95], [-0.1, -5.21, 14.95], [10.88, -7.5, 14.76], [8.01, -6.32, 14.81], [8.43, -1.62, 14.85], [9.1, -7.72, 14.7], [4.79, -5.24, 15.01], [2.24, -1.05, 15.04], [6.68, -1.45, 14.99], [9.64, -4.05, 16.35], [12.45, -5.26, 16.29], [12.13, -2.23, 16.35], [11.4, -3.84, 16.26], [2.09, -6.3, 16.34], [4.57, -2.81, 16.39], [0.24, -2.42, 16.48], [2.83, -7.9, 16.44], [5.65, -1.42, 16.41], [5.31, -6.11, 16.42], [4.59, -7.72, 16.41], [8.91, -2.44, 16.34], [11.37, -6.65, 16.25], [7.07, -6.28, 16.33], [4.05, -3.65, 17.82], [1.24, -2.41, 17.89], [1.55, -5.44, 17.77], [2.28, -3.83, 17.79], [11.62, -1.38, 17.79], [9.13, -4.87, 17.8], [-0.22, -5.31, 17.76], [10.87, -7.5, 17.72], [8.06, -6.28, 17.76], [8.4, -1.6, 17.78], [9.11, -7.7, 17.73], [4.82, -5.24, 17.84], [2.3, -1.0, 17.88], [6.63, -1.43, 17.85], [9.63, -4.04, 19.25], [12.43, -5.27, 19.2], [12.09, -2.23, 19.26], [11.39, -3.85, 19.23], [2.06, -6.27, 19.22], [4.56, -2.8, 19.26], [0.23, -2.37, 19.29], [2.82, -7.86, 19.3], [5.63, -1.4, 19.3], [5.3, -6.08, 19.29], [4.58, -7.69, 19.32], [8.87, -2.45, 19.23], [11.38, -6.69, 19.19], [7.07, -6.25, 19.22], [4.05, -3.63, 20.7], [1.22, -2.36, 20.72], [1.55, -5.39, 20.63], [2.27, -3.78, 20.71], [11.58, -1.41, 20.72], [9.13, -4.9, 20.69], [-0.22, -5.27, 20.64], [10.86, -7.52, 20.64], [8.05, -6.29, 20.66], [8.38, -1.61, 20.67], [9.09, -7.71, 20.67], [4.79, -5.23, 20.72], [2.29, -8.68, 20.75], [6.62, -1.41, 20.73], [13.46, -2.75, 2.6], [12.56, -0.19, 2.67], [11.66, -5.28, 2.66], [2.55, -2.81, 2.68], [1.65, -0.21, 2.64], [0.72, -5.33, 2.7], [5.31, -2.8, 2.75], [4.38, -0.18, 2.68], [3.47, -5.37, 2.58], [8.03, -2.76, 2.73], [7.13, -7.83, 2.72], [6.22, -5.32, 2.6], [10.75, -2.71, 2.68], [9.82, -0.16, 2.68], [8.93, -5.28, 2.67], [12.56, -4.03, 4.92], [11.64, -1.47, 4.91], [10.74, -6.61, 4.9], [1.63, -4.07, 4.9], [0.72, -1.48, 4.9], [-0.19, -6.62, 4.89], [4.36, -4.07, 4.89], [3.44, -1.48, 4.91], [2.55, -6.63, 4.9], [7.1, -4.05, 4.91], [6.18, -1.47, 4.92], [5.26, -6.62, 4.88], [9.84, -4.04, 4.91], [8.91, -1.48, 4.92], [8.01, -6.61, 4.89], [11.62, -5.31, 7.14], [10.72, -2.74, 7.15], [9.83, -7.9, 7.14], [0.71, -5.34, 7.14], [-0.2, -2.76, 7.15], [12.53, -7.9, 7.13], [3.44, -5.35, 7.12], [2.53, -2.78, 7.14], [1.6, -7.92, 7.13], [6.17, -5.33, 7.12], [5.25, -2.78, 7.12], [4.35, -7.93, 7.13], [8.91, -5.32, 7.12], [8.01, -2.76, 7.14], [7.08, -7.91, 7.13], [10.68, -6.64, 9.36], [9.81, -4.04, 9.4], [8.85, -1.48, 9.41], [-0.26, -6.6, 9.32], [12.54, -4.04, 9.42], [11.6, -1.49, 9.42], [2.52, -6.64, 9.31], [1.58, -4.1, 9.38], [0.71, -1.51, 9.37], [5.27, -6.63, 9.32], [4.31, -4.07, 9.39], [3.42, -1.52, 9.36], [7.98, -6.68, 9.31], [7.07, -4.04, 9.3], [6.16, -1.52, 9.35], [9.82, -7.8, 11.75], [8.84, -5.31, 11.41], [7.96, -2.66, 11.64], [12.52, -7.88, 11.5], [11.51, -5.43, 11.7], [10.71, -2.7, 11.58], [1.5, -7.82, 11.49], [0.69, -5.49, 11.51], [4.4, -7.89, 11.4], [3.44, -5.51, 11.57], [7.12, -7.83, 11.61], [6.21, -5.3, 11.48], [5.3, -2.91, 11.56], [2.24, -2.85, 12.24]], "top_of_the_easiest_route_A": [[9.63, -4.1, 22.18], [-1.19, -5.26, 22.12], [12.06, -2.25, 22.22], [11.38, -3.87, 22.22], [2.11, -6.22, 22.03], [4.59, -2.75, 22.1], [0.18, -2.31, 22.12], [2.8, -7.81, 22.19], [5.65, -1.38, 22.23], [5.24, -6.07, 22.21], [4.56, -7.69, 22.33], [8.88, -2.52, 22.06], [11.42, -6.69, 22.07], [7.01, -6.26, 22.09], [4.11, -3.5, 23.59], [1.15, -2.23, 23.54], [1.59, -5.35, 23.43], [2.31, -3.69, 23.6], [11.53, -1.48, 23.74], [9.19, -5.05, 23.57], [-0.11, -5.2, 23.43], [10.86, -7.47, 23.51], [8.02, -6.38, 23.5], [8.47, -1.66, 23.51], [9.13, -7.75, 23.43], [4.64, -5.18, 23.58], [2.15, -8.51, 23.64], [6.74, -1.38, 23.62], [0.75, -1.39, 0.42], [13.55, -6.65, 0.54], [12.49, -4.07, 0.39], [3.42, -1.67, 0.67], [2.6, -6.6, 0.42], [1.51, -4.14, 0.4], [6.21, -1.46, 0.73], [5.22, -6.84, 0.3], [4.5, -4.03, 0.4], [8.9, -1.39, 0.49], [7.96, -6.63, 0.38], [7.21, -4.07, 0.36], [11.67, -1.36, 0.4], [10.69, -6.55, 0.6], [9.84, -3.82, 0.47], [9.46, -4.17, 13.46], [-0.71, -4.36, 13.59], [12.28, -1.61, 13.47], [11.23, -4.04, 13.34], [2.09, -6.41, 13.3], [4.48, -2.87, 13.5], [-0.05, -2.72, 13.79], [2.75, -8.19, 13.54], [5.6, -1.54, 13.63], [4.94, -6.22, 13.68], [4.47, -7.9, 13.62], [8.93, -2.48, 13.44], [11.27, -7.03, 13.14], [6.67, -6.4, 13.66], [3.96, -3.71, 14.92], [1.17, -2.55, 15.02], [1.56, -5.56, 14.82], [2.22, -3.92, 14.83], [11.58, -1.28, 15.0], [8.96, -4.93, 14.95], [-0.18, -5.29, 14.95], [10.76, -7.46, 14.8], [7.86, -6.33, 14.88], [8.38, -1.62, 14.85], [9.0, -7.69, 14.72], [4.57, -5.32, 15.1], [2.18, -1.13, 15.03], [6.62, -1.53, 15.01], [9.57, -4.06, 16.34], [12.39, -5.28, 16.32], [12.06, -2.24, 16.38], [11.34, -3.85, 16.27], [2.0, -6.37, 16.32], [4.5, -2.86, 16.38], [0.18, -2.44, 16.45], [2.76, -7.96, 16.42], [5.58, -1.47, 16.42], [5.22, -6.15, 16.47], [4.52, -7.77, 16.41], [8.87, -2.44, 16.33], [11.28, -6.64, 16.28], [6.98, -6.3, 16.41], [3.99, -3.68, 17.83], [1.19, -2.44, 17.86], [1.5, -5.48, 17.75], [2.23, -3.87, 17.79], [11.58, -1.39, 17.82], [9.08, -4.88, 17.8], [-0.26, -5.32, 17.77], [10.81, -7.51, 17.75], [8.01, -6.29, 17.8], [8.35, -1.61, 17.78], [9.06, -7.71, 17.75], [4.75, -5.27, 17.89], [2.26, -1.04, 17.88], [6.58, -1.46, 17.84], [9.6, -4.05, 19.25], [12.4, -5.28, 19.22], [12.07, -2.24, 19.28], [11.36, -3.86, 19.24], [2.02, -6.3, 19.2], [4.53, -2.82, 19.25], [0.2, -2.38, 19.29], [2.79, -7.88, 19.29], [5.6, -1.42, 19.3], [5.27, -6.1, 19.32], [4.55, -7.71, 19.33], [8.84, -2.46, 19.22], [11.34, -6.69, 19.2], [7.04, -6.26, 19.25], [4.03, -3.64, 20.71], [1.21, -2.37, 20.71], [1.53, -5.41, 20.62], [2.25, -3.79, 20.71], [11.56, -1.42, 20.73], [9.12, -4.91, 20.69], [-0.23, -5.27, 20.64], [10.84, -7.53, 20.65], [8.04, -6.29, 20.67], [8.36, -1.62, 20.67], [9.08, -7.72, 20.68], [4.77, -5.24, 20.74], [2.28, -8.69, 20.75], [6.6, -1.42, 20.73], [13.48, -2.74, 2.6], [12.58, -0.18, 2.67], [11.68, -5.27, 2.65], [2.57, -2.8, 2.68], [1.67, -0.2, 2.64], [0.75, -5.32, 2.7], [5.34, -2.79, 2.74], [4.4, -0.16, 2.68], [3.49, -5.36, 2.58], [8.05, -2.74, 2.72], [7.14, -7.81, 2.71], [6.24, -5.31, 2.6], [10.77, -2.7, 2.67], [9.84, -0.16, 2.68], [8.94, -5.27, 2.67], [12.6, -4.01, 4.9], [11.69, -1.44, 4.9], [10.78, -6.58, 4.9], [1.66, -4.04, 4.89], [0.77, -1.46, 4.89], [-0.14, -6.6, 4.88], [4.39, -4.04, 4.89], [3.48, -1.46, 4.9], [2.58, -6.6, 4.9], [7.14, -4.03, 4.9], [6.22, -1.44, 4.92], [5.3, -6.59, 4.88], [9.88, -4.01, 4.89], [8.95, -1.45, 4.89], [8.05, -6.58, 4.88], [11.69, -5.29, 7.12], [10.79, -2.71, 7.13], [9.87, -7.86, 7.13], [0.78, -5.3, 7.14], [-0.13, -2.73, 7.15], [12.61, -7.87, 7.12], [3.48, -5.3, 7.1], [2.59, -2.72, 7.14], [1.68, -7.87, 7.13], [6.23, -5.29, 7.09], [5.29, -2.72, 7.09], [4.4, -7.86, 7.1], [8.97, -5.31, 7.11], [8.06, -2.73, 7.12], [7.14, -7.88, 7.11], [10.8, -6.63, 9.31], [9.91, -3.96, 9.3], [8.94, -1.43, 9.4], [-0.17, -6.52, 9.36], [12.6, -3.99, 9.38], [11.67, -1.42, 9.4], [2.61, -6.59, 9.39], [1.72, -4.03, 9.38], [0.78, -1.44, 9.34], [5.29, -6.58, 9.28], [4.43, -4.03, 9.33], [3.5, -1.46, 9.42], [7.98, -6.65, 9.33], [7.15, -3.97, 9.24], [6.22, -1.45, 9.28], [9.88, -7.71, 11.71], [9.12, -5.21, 11.24], [7.97, -2.58, 11.54], [12.6, -7.87, 11.56], [11.57, -5.42, 11.7], [10.79, -2.67, 11.64], [1.55, -7.82, 11.5], [0.78, -5.32, 11.58], [0.04, -2.74, 11.49], [5.51, -7.86, 11.52], [3.46, -5.38, 11.59], [2.68, -2.69, 11.61], [5.3, -2.77, 11.49], [6.56, -5.23, 11.8]]}, "notes_on_the_results": {"doubts": ["For Y as an interstitial, or on a site beside an interstitial Mo atom, at the interface: in this narrow cell it can travel through its periodic image, by a closed row of displaced atoms or by leaving a part of itself behind, which is no lone defect's route. Such forms, and the hops whose proposed paths do so, were set aside. ", "For Y as an interstitial, or on a site beside an interstitial Mo atom, at the interface: it probably lies lower just beyond the searched zone, so it may not stay at the interface."]}, "run_times": ["search for forms and paths on the learned potential PET-MAD, 39 runs (127 to 203 atoms): 3 to 7,760 s each on 8 vCPUs (AMD EPYC, AMD EPYC 9755, Intel Xeon).", "search for forms and paths on the learned potential PET-MAD, 4 runs (201 to 203 atoms): 217 to 15,629 s each on 16 vCPUs (AMD EPYC, AMD EPYC 9755).", "force constants on the learned potential PET-MAD, from which DFT's optimiser starts, 33 runs (201 to 203 atoms): 50 to 768 s each on 8 vCPUs (AMD EPYC, AMD EPYC 9755, Intel Xeon).", "r²SCAN relaxations of forms, paths and saddles in the DFT code, 41 runs (201 to 203 atoms): 21 to 506 s each on one H100.", "r²SCAN single point, with a search for lower electronic states, in the DFT code, 23 runs (127 to 203 atoms): 38 to 88 s each on one H100.", "PBEsol stresses of the perfect crystal, for its lattice, in the DFT code (1 atoms): 5 s on 16 vCPUs (AMD EPYC).", "PBEsol single point, with a search for lower electronic states, in the DFT code, 9 runs (127 to 203 atoms): 25 to 42 s each on one H100.", "RPBE stresses of the perfect crystal, for its lattice, in the DFT code (1 atoms): 4 s on 16 vCPUs (AMD EPYC).", "RPBE single point, with a search for lower electronic states, in the DFT code, 9 runs (127 to 203 atoms): 20 to 36 s each on one H100.", "r²SCAN single point, with a search for lower electronic states, in the DFT code (202 atoms): 45 s on one H200.", "PBEsol single point, with a search for lower electronic states, in the DFT code (202 atoms): 24 s on one H200.", "RPBE single point, with a search for lower electronic states, in the DFT code (202 atoms): 27 s on one H200.", "r²SCAN relaxations of forms, paths and saddles in the DFT code, 5 runs (127 to 128 atoms): 575 to 1,664 s each on 8 vCPUs (AMD EPYC 9755).", "r²SCAN single point, with a search for lower electronic states, in the DFT code (128 atoms): 387 s on 16 vCPUs (AMD EPYC).", "PBEsol single point, with a search for lower electronic states, in the DFT code (128 atoms): 217 s on 16 vCPUs (AMD EPYC).", "RPBE single point, with a search for lower electronic states, in the DFT code (128 atoms): 160 s on 16 vCPUs (AMD EPYC)."]}